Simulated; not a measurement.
{"formula": "CaYAu6", "space_group": "C2/m", "property": "relaxed structure and formation energy", "method": {"name": "r²SCAN", "program": "dft", "known_error": "On alloys and other crystals with few anions or none in our tests, it missed measured formation enthalpies by 0.05 eV per atom and volumes by 1.5% on average. Its competing phases and elements may have used any of our builds. Put on one zero, their energies agreed within 0.13 meV per atom in nine of ten, but about one magnetic run in fifty ended in another state."}, "notes": ["A learned potential took the relaxation's first steps, and DFT finished it. No distortion of lower symmetry was looked for, except any that an order of spins or orbitals brings, so the crystal may be unstable against one.", "The values with spin–orbit coupling rest on a further run, with no atom moved. All the others leave it out.", "The hull is built from a list of measured and predicted phases of these elements, in the same method. Most of those were relaxed by a learned potential and then loosely by DFT, which in a few left the potential's cell as it was.", "In our tests the cohesive energies of 22 transition metals missed by 0.4 eV per atom on average, and a compound carries its elements' errors in proportion.", "The states at the Fermi level are averaged over about 0.1 eV.", "A label such as Au1 counts that element's sites, in the structure's order.", "The formation energy is relative to fcc Ca, hcp Y (ferromagnetic in r²SCAN, unlike the real metal; the moments lower that metal by about 40 meV per Y atom) and fcc Au.", "Our list of phases has no other structure of this formula, so none was compared."], "values": {"formation_energy_eV_per_atom": -0.635, "energy_above_hull_meV_per_atom": 54, "cohesive_energy_eV_per_atom": 3.98, "band_gap_eV": 0.0, "states_at_fermi_level_per_eV_per_atom": 0.35, "unenhanced_sommerfeld_coefficient_mJ_per_K2_per_mol_of_atoms": 0.84, "density_g_per_cm3": 13.69, "volume_Å3_per_atom": 19.88, "magnetic_order": "none", "formation_energy_with_spin_orbit_eV_per_atom": -0.628, "band_gap_with_spin_orbit_eV": 0.0, "states_at_fermi_level_with_spin_orbit_per_eV_per_atom": 0.37, "dimensions_of_bonding": 3, "is_polar": false, "nearest_neighbours_Å": {"Au–Au": 2.98, "Y–Au": 2.99, "Ca–Au": 3.0}, "neighbours": {"Ca": "12 Au (2 at 3.00, 6 at 3.01 and 4 at 3.14 Å) [cuboctahedron]", "Y": "12 Au (6 at 2.99, 2 at 3.00 and 4 at 3.13 Å) [cuboctahedron]", "Au1": "8 Au at 2.98 to 3.15 Å, 1 Y at 2.99 Å and 3 Ca (1 at 3.00 and 2 at 3.01 Å) [cuboctahedron]", "Au2": "8 Au at 2.98 to 3.13 Å, 3 Y (2 at 2.99 and 1 at 3.00 Å) and 1 Ca at 3.01 Å [cuboctahedron]", "Au3": "8 Au at 2.98 to 3.02 Å, 2 Y at 3.13 Å and 2 Ca at 3.14 Å [cuboctahedron]"}, "lowest_mixture_of_other_formulas": [{"formula": "YAu3", "space_group": "Pmmn", "share_of_atoms": 0.5, "formation_energy_eV_per_atom": -0.759, "structure_is_from": "the Materials Project"}, {"formula": "Ca2Au7", "space_group": "Cmcm", "share_of_atoms": 0.375, "formation_energy_eV_per_atom": -0.571, "structure_is_by_analogy": true}, {"formula": "CaAu2", "space_group": "Imma", "share_of_atoms": 0.125, "formation_energy_eV_per_atom": -0.763, "structure_is_from": "the Materials Project"}], "energy_above_that_mixture_meV_per_atom": 54}, "structure": {"cell": {"a": 9.214, "b": 4.439, "c": 8.866, "beta": 118.73}, "sites": [["Ca", "2a", 0, 0, 0], ["Y", "2c", 0, 0, 0.5], ["Au", "4i", 0.2484, 0, 0.8733], ["Au", "4i", 0.2515, 0, 0.3763], ["Au", "4i", 0.4984, 0, 0.2503]], "relaxed_in": "r²SCAN", "before_relaxation": {"source": "a calculated one from the Alexandria database", "space_group": "C2/m", "cell": {"a": 9.318, "b": 4.461, "c": 8.938, "beta": 118.49}, "sites": [["Ca", "2a", 0, 0, 0], ["Y", "2c", 0, 0, 0.5], ["Au", "4i", 0.2473, 0, 0.8724], ["Au", "4i", 0.2498, 0, 0.3756], ["Au", "4i", 0.4981, 0, 0.2514]]}}, "notes_on_the_results": {"notes": ["No lower state came from starting with parallel spins."]}, "run_times": {"relaxation_and_ground_state": ["The learned potential PET-MAD, first guess at the structure, which DFT may not use (8 atoms): 9 s on 4 vCPUs (Intel Xeon).", "r²SCAN single point, 2 runs (8 atoms): 14 s (72 k-points, spin-polarised) and 14 s (240 k-points, light settings) on 4 vCPUs (AMD EPYC).", "r²SCAN single point, 3 runs (8 atoms): from 8 s (240 k-points, spin-polarised, light settings) to 13 s (648 k-points) on 16 vCPUs (AMD EPYC), summing to 31 s.", "r²SCAN relaxation, 2 runs (8 atoms): 14 s (288 k-points, 6 steps) and 19 s (648 k-points, 5 steps) on 16 vCPUs (AMD EPYC).", "r²SCAN single point with band energies (8 atoms, 288 k-points, bands at 378 k-points): 11 s on 16 vCPUs (AMD EPYC).", "r²SCAN single point with density of states (8 atoms, 147 k-points, 1,176-point k-mesh for the density of states): 11 s on 16 vCPUs (AMD EPYC).", "r²SCAN+SOC single point with density of states (8 atoms, 147 k-points, 1,176-point k-mesh for the density of states): 47 s on 16 vCPUs (AMD EPYC).", "Together these used 38 vCPU-minutes."]}}